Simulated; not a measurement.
{"formula": "CdC10N2H8Br2", "space_group": "Cmmm", "property": "electronic permittivity and Born charges", "method": {"name": "HSE06 perturbation theory, with the ions held, on the structure from r²SCAN+rVV10", "program": "dft", "known_error": "In our tests of HSE06 on 19 crystals without moments, the electronic permittivity was typically 2% from the measured one, and at worst 35% too low, but no tested crystal was molecular or hydrogen-bonded."}, "notes": ["The indices and the reflectance, at normal incidence, hold well below the gap and above the vibrations, and the polarisability is by Clausius and Mossotti's relation. A single permittivity is a mean over directions, and the single index and the reflectance follow from the mean electronic permittivity. The principal indices are listed lowest first, and the birefringence is their spread.", "Tensors have x along a and y in the plane of a and b, and a Born tensor is that of the atom at its site's listed position, with a row for each direction of the field. An element's sites are numbered in the structure's order.", "The remaining notes are on the crystal's structure and ground state.", "The gap in r²SCAN+rVV10 is typically 20 to 30% too narrow, by our tests."], "caution": "Some of these results are doubtful; see the notes after them.", "values": {"electronic_permittivity": 3.17, "refractive_index": 1.78, "principal_refractive_indices": [1.609, 1.79, 1.93], "birefringence": 0.322, "reflectance_below_the_gap": 0.079, "electronic_polarisability_Å3_per_formula_unit": 28.2, "electronic_permittivity_tensor": [[3.73, 0, 0], [0, 3.2, 0], [0, 0, 2.59]], "born_charges_e": [{"site": "N", "mean": -0.83, "tensor": [[-1.48, 0, 0], [0, -0.53, 0], [0, 0, -0.48]]}, {"site": "H1", "mean": 0.17, "tensor": [[0.1, -0.02, 0], [-0.01, 0.17, 0], [0, 0, 0.23]]}, {"site": "H2", "mean": 0.12, "tensor": [[0.14, 0.04, 0], [0.08, 0.05, 0], [0, 0, 0.17]]}, {"site": "Cd", "mean": 2.61, "tensor": [[2.93, 0, 0], [0, 2.18, 0], [0, 0, 2.72]]}, {"site": "C1", "mean": 0.3, "tensor": [[0.61, 0, 0], [0, 0.25, 0], [0, 0, 0.04]]}, {"site": "C2", "mean": -0.3, "tensor": [[-0.67, 0.12, 0], [0.45, -0.12, 0], [0, 0, -0.12]]}, {"site": "C3", "mean": 0.25, "tensor": [[0.58, 0.16, 0], [-0.45, 0.17, 0], [0, 0, 0.01]]}, {"site": "Br", "mean": -1.24, "tensor": [[-0.89, 0, 0], [0, -1.35, 0], [0, 0, -1.5]]}]}, "structure": {"cell": {"a": 11.742, "b": 12.521, "c": 3.831}, "sites": [["N", "4g", 0.1985, 0, 0], ["H", "8p", 0.084, 0.3275, 0], ["H", "8p", 0.2064, 0.1639, 0], ["Cd", "2a", 0, 0, 0], ["C", "4g", 0.4371, 0, 0], ["C", "8p", 0.1252, 0.4048, 0], ["C", "8p", 0.2429, 0.4085, 0], ["Br", "4j", 0, 0.1617, 0.5]], "relaxed_in": "r²SCAN+rVV10", "starting_structure": "a measured one from the Crystallography Open Database"}, "ground_state": {"method": "r²SCAN+rVV10", "program": "dft", "energy_above_hull_meV_per_atom": 193, "magnetic_order": "none"}, "notes_on_the_results": {"notes": ["Light that passes straight through the layers has indices of 1.609 and 1.930, which differ by 0.322.", "The structure's stability wasn't tested in HSE06. In r²SCAN+rVV10 a vibration at Γ is imaginary, at 63i cm⁻¹."]}, "run_times": {"this_property": ["HSE06 single point (23 atoms, 16 k-points): 10 s on 16 vCPUs (AMD EPYC).", "HSE06 DFPT permittivity and Born charges with their ground state (23 atoms, 16 k-points, further k-points of its own for the field's response): 34 s on 16 vCPUs (AMD EPYC).", "Together these used 12 vCPU-minutes."]}}